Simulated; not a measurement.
{"formula": "KI2", "space_group": "I4/mmm", "property": "refractive index and optical absorption", "method": {"name": "r²SCAN+rVV10 by independent particles, moved to HSE06's gap, without excitons, local fields, phonons or spin–orbit coupling", "program": "dft", "known_error": "In our tests on 54 crystals with direct gaps over 1.2 eV, it missed the refractive index measured below the gap by 3% on average, while Abbe numbers were about a quarter too high, and absorption near the edge was often only half the measured."}, "notes": ["Local fields, which are strong in a molecule or a molecular ion, would lower the index most along its bonds, and can halve the birefringence. If p, d or f levels of I form a band edge, spin–orbit coupling mixes them, which can shrink the spread between polarisations.", "The onsets share the error of HSE06's gap. In our tests on 150 semiconductors to which it gave 1 to 4 eV, HSE06 missed the measured gap by 0.3 eV on average, and was up to about 1 eV too narrow in ionic ones.", "Coordinates of k are in the reciprocal axes of the conventional cell.", "The remaining notes are on the crystal's structure and ground state.", "The gap of a halide in r²SCAN+rVV10 is typically 25 to 35% too narrow, by our tests.", "With spin–orbit coupling a gap in r²SCAN+rVV10 is usually too narrow, so it needn't be nearer the real one than the gap without."], "caution": "Some of these results are doubtful; see the notes after them.", "structure": {"cell": {"a": 4.65, "c": 24.275}, "sites": [["K", "4e", 0, 0, 0.1464], ["I", "4e", 0, 0, 0.3059], ["I", "4e", 0, 0, 0.4407]], "relaxed_in": "r²SCAN+rVV10", "starting_structure": "a calculated one, made by putting other elements into a structure from the Materials Project or the Crystallography Open Database and relaxing it with the learned potential PET-OMat"}, "values": {"refractive_index_at_long_wavelengths": 2.31, "electronic_permittivity": 5.94, "refractive_index_at_589_nm": 3.8, "refractive_index_at_589_nm_by_polarisation": {"across c": 1.84, "along c": 7.73}, "birefringence_at_long_wavelengths": 1.645, "birefringence_at_589_nm": 5.886, "abbe_number": null, "onset_of_direct_absorption_at_1_per_μm_eV": 2.09, "onset_above_band_gap_eV": 0.1, "onset_of_direct_absorption_at_10_per_μm_eV": 2.11, "direct_absorption_at_589_nm_per_μm": 9.7, "efficiency_of_an_ideal_solar_cell_0.5_μm_thick_by_direct_absorption_percent": 19.6}, "ground_state": {"method": "r²SCAN+rVV10", "program": "dft", "energy_above_hull_meV_per_atom": 38, "magnetic_order": "none"}, "notes_on_the_results": {"notes": ["Every transition is moved up by 0.37 eV, which makes the least direct gap 2.09 eV, as in HSE06. The band gap in HSE06 is 1.99 eV, and without phonons nothing is absorbed between the two.", "The transition across r²SCAN+rVV10's least direct gap, at a point near k = (0.11, 0.11, 1), is allowed: its Kane energy 2|p|²/m is 4.34 eV, as a mean over polarisations (0.00 across c and 13 along c).", "Some polarisation reaches 1 per μm at 2.09 eV, and at 2.29 eV all of them do, a spread of 0.20 eV. By axis, it is first reached at 2.29 eV across c and 2.09 eV along c.", "Up to 9 eV, the mean ε₂, smoothed by 0.1 eV, has peaks of 19 at 2.6 eV and 6.9 at 7.9 eV.", "Light of 589 nm lies above the direct gap, so the index there is the real part of a complex one, which we haven't tested and which can change fast with the wavelength. The mean index rises by 0.1696 from 656 to 486 nm, for an Abbe number of 16.5, which doesn't count, since the crystal absorbs at or near those wavelengths.", "The mean indices, the absorption, its onsets and the efficiency are from n and k averaged over the three principal polarisations, whose permittivities are the eigenvalues of the complex tensor. The electronic permittivity is the mean of those eigenvalues in the static limit, and so needn't be the mean index squared. At 589 nm the three polarisations have indices of 1.84, 1.84 and 7.73, and coefficients 4πk/λ of 0.05, 0.05 and 29 per μm. Where the polarisations differ much, a real film or powder can be far from their mean, depending on its grains' size and orientation.", "Sunlight (AM1.5G) offers 14.7 mA/cm² above the band gap of 1.99 eV, of which a film 500 nm thick on a mirror, with no reflection at its front, absorbs 12.6 by direct transitions. With only the radiative loss of a perfect absorber with that gap, a film's efficiency would be 19.6%.", "At photon energies where a polarisation has a negative ε₁ and an ε₂ under 0.05, it reflects light and hardly absorbs it, so its k counts as zero in the absorption, the onsets and the efficiency.", "Spin–orbit coupling, which is left out, narrows the least direct gap by 0.17 eV, and may move the onsets by as much. The absorption at 589 nm could then be much stronger.", "The remaining notes are on the crystal's structure and ground state.", "Another structure of this formula, one built by analogy with a form of KIBr, in space group C2/m, lies 11 meV per atom below the crystal."]}, "run_times": {"this_property": ["HSE06 single point with band energies (6 atoms, 49 k-points, bands at 6 k-points): 20 s on 16 vCPUs (Intel Xeon).", "r²SCAN+rVV10 single point with independent-particle optics (6 atoms, 72 k-points, 87 bands, k·p interpolation between the k-points): 48 s on 4 vCPUs (Intel Xeon).", "r²SCAN+rVV10 single point with independent-particle optics (6 atoms, 72 k-points, 1 k-point for the optics, 15 empty bands): 29 s on 4 vCPUs (Intel Xeon).", "Together these used 10 vCPU-minutes."]}}